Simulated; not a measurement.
{"formula": "FeCrIrO6", "space_group": "P-31c", "property": "magnetic ground state among collinear orders", "method": {"name": "r²SCAN+U (U = 2.5 eV on Fe and 1 eV on Cr)", "program": "dft", "known_error": "On oxides and halides with a U in our tests, it told rightly whether a magnet has a net moment or is an antiferromagnet in 158 of 184, missed measured ordered moments by 0.3 μB on average, and gave an order to 10 of 11 that really have none. Its competing phases and elements may have used any of our builds. Put on one zero, their energies agreed within 0.13 meV per atom in nine of ten, but about one magnetic run in fifty ended in another state."}, "notes": ["The moments are spins alone, and a site's is that within a sphere whose radius is about 0.4 of its atom's shortest bond. That holds only a third to three quarters of a 4d or 5d ion's spin.", "The values with spin–orbit coupling rest on a further run, with no atom moved and the spins started along c. All the others leave it out.", "The polarisation is averaged over about 0.1 eV.", "The magnetic orders were compared without spin–orbit coupling, which is strong on Ir, and can change which is lowest."], "caution": "Some of these results are doubtful; see the notes after them.", "values": {"magnetic_order": "ferrimagnetic", "kind_of_order_is_decided_in_this_method": true, "net_moment_μB_per_formula_unit": 5.0, "magnetisation_T": 0.63, "site_moments_μB": {"Fe": 3.99, "Cr": 2.21, "Ir": -0.89, "O": -0.1}, "spin_polarisation_at_fermi_level_percent": 100, "whole_band_gap_of_the_insulating_spin_eV": 1.63, "with_spin_orbit": {"sizes_of_spin_moments_μB": {"Fe": 3.98, "Cr": 2.2, "Ir": 0.82}, "net_spin_moment_μB_per_formula_unit": 5.14}, "without_it_on_the_same_k_points": {"sizes_of_spin_moments_μB": {"Fe": 3.99, "Cr": 2.21, "Ir": 0.89}, "net_spin_moment_μB_per_formula_unit": 5.0}, "list_of_orders": [{"order": "parallel spins on Fe and Cr with Ir opposed", "energy_meV_per_magnetic_atom": 0}, {"order": "spins opposed in half of the Cr–Fe pairs at 3.59 Å, all of the Fe–Fe pairs at 4.40 Å and none at 4.92 Å", "energy_meV_per_magnetic_atom": 15.5}, {"order": "spins opposed in half of the Cr–Fe pairs at 3.59 Å, none of the Fe–Fe pairs at 4.40 Å and none at 4.92 Å", "energy_meV_per_magnetic_atom": 19.1}, {"order": "Cr opposed to Fe (spins opposed in all of the Cr–Fe pairs at 3.59 Å, none of the Fe–Fe pairs at 4.40 Å and none at 4.92 Å)", "energy_meV_per_magnetic_atom": 38}]}, "structure": {"cell": {"a": 4.92, "c": 8.798}, "sites": [["Fe", "2b", 0, 0, 0], ["Cr", "2c", "1/3", "2/3", 0.25], ["Ir", "2d", "2/3", "1/3", 0.25], ["O", "12i", 0.0012, 0.3429, 0.6285]], "relaxed_in": "r²SCAN+U (U = 2.5 eV on Fe and 1 eV on Cr)", "starting_structure": "a calculated one from the Alexandria database"}, "ground_state": {"method": "r²SCAN+U", "program": "dft", "energy_above_hull_meV_per_atom": 90}, "notes_on_the_results": {"notes": ["By their coarse meshes of k-points, the list's energies can be several meV off.", "Spins are opposed in all of the Cr–Ir pairs at 2.84 Å and in none of the Cr–Fe pairs at 3.59 Å.", "This is the lowest state found from 16 collinear starts. The list's distances and energies, per Fe or Cr or Ir atom, are from rougher runs with fewer k-points, on the structure relaxed from parallel spins. With the two compared states relaxed and with the full k-points, the best other state of short period whose large spins aren't parallel lies 9.0 meV per Fe or Cr or Ir atom higher. An order that turns over less often, as with two layers up and two down, or unevenly, as with one spin in four, lies closer to parallel spins, at +7.8 meV per Fe or Cr or Ir atom with the full k-points, but isn't counted as the best other state. The list leaves out further states, from +23 up.", "The Cr ions lie on a symmetry axis and, by a rough count from the net moment, may have their d level partly filled, and no run started from a Jahn–Teller distortion that alternates from ion to ion. So r²SCAN+U could have missed a gap that needs such a distortion, or an order of the orbitals or charges.", "The electrons with a U may settle in several states, and this is the lowest that a search found in this cell.", "It is a half-metal, with its gap in the minority spin.", "The crystal comes out as a metal with its U, which suits insulators: a U favours moments, and an order of charges or orbitals that would open a gap can be missed.", "Spin–orbit coupling takes the ground state's density of states at the Fermi level from 0.11 to 0.16 per eV per atom."]}}